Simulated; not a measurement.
{"formula": "La3Ga5SnO14", "space_group": "P321", "property": "band gap", "method": {"name": "HSE06, without phonons or spin–orbit coupling, but for the values that name the coupling", "program": "dft"}, "notes": ["HSE06's band edges were sought on its k-mesh, at points where the ground state's bands lie at or near their edges, and where its own levels pointed to a narrower gap. So a place that symmetry doesn't fix is usually taken from those bands, and is only rough.", "The change that spin–orbit coupling makes to the gap is from HSE06 made self-consistent with it.", "Coordinates of k are in the reciprocal axes of the conventional cell."], "values": {"band_gap_eV": 5.18, "gap_type": "indirect", "valence_top_at": "near k = (0, 0, 0.42)", "conduction_bottom_at": "Γ", "least_direct_gap_eV": 5.27, "least_direct_gap_at": "Γ", "band_gap_with_spin_orbit_eV": 5.16, "least_direct_gap_with_spin_orbit_eV": 5.25}, "measured": ["Measured: band gap 4.6 eV (UV-vis absorption edge).", "Measured: band gap 4.6 eV (langasite family)."], "structure": {"cell": {"a": 8.281, "c": 5.167}, "sites": [["La", "3e", 0.4279, 0, 0], ["Ga", "2d", "1/3", "2/3", 0.4697], ["Ga", "3f", 0.7558, 0, 0.5], ["Sn", "1a", 0, 0, 0], ["O", "2d", "1/3", "2/3", 0.8191], ["O", "6g", 0.0828, 0.2266, 0.7585], ["O", "6g", 0.147, 0.6886, 0.3049]], "relaxed_in": "r²SCAN", "starting_structure": "a measured one from the Crystallography Open Database"}, "ground_state": {"method": "r²SCAN", "program": "dft", "energy_above_hull_meV_per_atom": 0, "band_gap_eV": 4.12, "band_gap_with_spin_orbit_eV": 4.11, "magnetic_order": "none"}, "notes_on_the_results": {"on_the_method": {"known_error": "In our tests on crystals other than halides to which it gave 4 to 6 eV, HSE06 missed 14 measured band gaps by 0.4 eV on average, nearly always too narrow, and 28 edges of absorption by as much, either way."}}, "run_times": {"this_property": ["HSE06 single point with band energies, 2 runs (23 atoms, bands at 1 k-point): 36 s (16 k-points) and 47 s (36 k-points) on 16 vCPUs (AMD EPYC).", "HSE06+SOC single point with band energies (23 atoms, 16 k-points, bands at 1 k-point): 2.1 min on 32 vCPUs (AMD EPYC).", "Together these used 89 vCPU-minutes."]}}